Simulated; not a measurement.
{"property": "formation energy and charge levels of a defect in a 2D semiconductor or insulator", "host": "monolayer WTe₂ (2H)", "formula": "WTe2", "defect": "N on a site of Te", "symbol": "N_Te", "series": ["Atoms on a site of Te, in monolayer WTe₂, with what is put in changing", "Monolayers with N on the site of an anion, with the host changing"], "method": "Plane-wave PAW DFT in our DFT code, on a free-standing monolayer that repeats only in its plane, with no symmetry and no vibrations. r²SCAN+rVV10 made 67 rough relaxations in a cell of 36 sites at one k-point, from different sites, remade bonds, random moves and net spins, and from the lowest neutral shapes among 120 relaxations in the learned potential PET-MAD and in another. r²SCAN+rVV10 relaxed the lowest few at each charge in the main cell of 108 sites at Γ, and HSE06, which has no dispersion here, relaxed the lowest few of those, and each charge's shape at the next. r²SCAN+rVV10 also tried HSE06's lowest. rev-vdW-DF2 relaxed only r²SCAN+rVV10's lowest, or failing that HSE06's. Each of these three functionals has its own lattice, which is held. Forces were brought under 0.025 eV/Å. The charges from −2 to +2 were tried. The screened hybrid is a single point on HSE06's structure. It is r²SCAN with a share of exact exchange that follows the sheet's calculated screening, from 5% at short range to 100% at long range. Spin–orbit coupling is only in the values that name it, which are single points with any moment along the normal. Each listed charge's lowest state in the main cell was tested by our DFT code's search for lower electronic states. A charged cell is corrected to a lone defect by our own form of the dielectric-slab correction (after Komsa and others, Phys. Rev. X 4, 031044), with r²SCAN+rVV10's static polarisabilities and the far atoms' potentials.", "lab_check_and_known_error": "This kind missed its lab check for levels, sites and ionisation energies, and passed it for the type of doping. The levels were measured by tunnelling in Mo and W dichalcogenides on substrates, while these sheets are free, and are themselves uncertain by 0.1 to 0.35 eV. With spin–orbit shifts added, HSE06's one-electron levels missed 21 measured depths by 0.30 eV on average (14% of the gap, against a mark of 10%), mostly by being shallower, and ordered 87% of clearly different pairs rightly. Its charge transition levels missed 12 by 0.29 eV (15%), the screened hybrid's by 0.27 (14%), and both ordered only 55% rightly. HSE06 had the measured type of doping in 24 of 26 cases, and the site, shape or spin in 10 of 14, some of them measured on thicker crystals, and two hosts' ionisation energies missed by 3% on average. Before doubtful measurements were set aside those were 25 of 29, 10 of 15 and, for three hosts, 6%. No formation energy was checked against a measurement. In r²SCAN+rVV10, and mostly in Mo and W dichalcogenides, a cell about twice as large moved formation energies and levels by 0.02 eV on average (under 1% of the mean energy or gap), though a shallow carrier's can move by 0.2. In that functional VASP repeated 49 formation energies to 0.02 eV on average (0.7% of their mean size), and 99 levels to under 0.01 eV (0.3% of the gap). In 59 cases from across this kind, a search with three times the starts found an HSE06 state that was over 0.1 eV lower (4% of a typical gap) at 10 of 195 charges, by up to 0.85 eV, though at none in a Mo or W dichalcogenide.", "definitions": "A defect counts as named while its guests stay near their sites and no other atom leaves its own by most of a bond. Other defects of the same atoms, such as swaps, weren't searched in full. Charge transition levels are thermodynamic, between the lowest shapes and spins found at each charge, and include the weakly screened energy of charging a sheet in vacuum. Of the band gaps, only the screened hybrid's and G₀W₀'s have that energy too, so a level just beyond another method's edge (a negative depth) can be inside a free sheet's gap. The screened hybrid's depths can be a few tenths of an eV too large, as its gap is mostly wider than G₀W₀'s and lacks spin–orbit coupling. A substrate or a dielectric would narrow the gap, and make donors and acceptors shallower. A carrier spreads over the cell if its mean weight on the outer half of the atoms is over 60% of that on all. A charge that is only such a carrier isn't counted, and a method that doesn't hold a charge has no value for its levels. A defect that is positive at mid-gap acts as a donor, and one that is negative as an acceptor, while a neutral one may still be a deep trap. There two charges are given where a level lies within 0.1 eV, and a neutral defect's spread carrier counts as given up. The screening length is 2π times the in-plane polarisability. One-electron levels are Kohn–Sham eigenvalues above that method's valence band, aligned by the far atoms with no charge correction. They're among the ten bands on either side of the last filled one, less those that spread over the cell. Without spin or spin–orbit coupling each holds two electrons. HSE06's solid reservoirs have r²SCAN+rVV10's cells, which are scaled to its own minimum unless they hold layers, chains or molecules. In a limit that is rich in one of the host's elements, the monolayer sets the other's, and no further compound is considered. A method in which the monolayer is unstable against its elements has no such limits. Heights count from the bent sheet, and nearest atoms are in Å from the defect's middle, with z along the normal. Moments are Hirshfeld's. A small v is a vacancy.", "notes": ["This semiconducting 2H form of WTe₂ is metastable. In r²SCAN+rVV10 the 1T′ monolayer is 0.12 eV lower for each formula unit.", "At the charge +2, r²SCAN+rVV10 didn't hold a further hole at the defect.", "At the charge -2, r²SCAN+rVV10 didn't hold a further electron at the defect.", "In the screened hybrid the charge +1 is stable over less than 0.15 eV, which is within the method's error."], "host_values": {"lattice_constants_Å": {"HSE06": [3.52], "r²SCAN+rVV10": [3.538], "rev-vdW-DF2": [3.541]}, "bonds_in_HSE06_Å": {"W–Te": [2.71]}, "band_gap_eV": {"HSE06": 1.53, "screened hybrid": 1.9, "r²SCAN+rVV10": 1.18, "rev-vdW-DF2": 1.1, "r²SCAN+rVV10 with spin–orbit coupling": 0.86, "G₀W₀ from r²SCAN, on HSE06's structure": 1.71}, "valence_band_from_the_vacuum_eV": {"HSE06": -5.0, "screened hybrid": -5.2, "r²SCAN+rVV10": -4.88, "rev-vdW-DF2": -4.9, "r²SCAN+rVV10 with spin–orbit coupling": -4.59}, "static_screening_length_in_r²SCAN+rVV10_Å": 61.4, "carriers_trapped_by_the_perfect_sheet": {"about": "In the same cells and methods, the sheet with no defect was searched for a pair of holes or of electrons that traps itself, from joined atoms and broken bonds, and in HSE06 for a single carrier, from a few distortions. A positive depth means that they are lower trapped than in the band, and a negative one that the state is metastable. No barrier to trapping was calculated, and none of this was checked against a measurement.", "states": [{"carriers": "an electron", "structure_in_HSE06": "No bond is made or broken. The largest moment is 0.49 μB, on W.", "transition": "(0/-1)", "below_the_conduction_band_eV": {"HSE06": -0.28, "screened hybrid": -0.08}}]}, "formation_energy_eV_per_formula_unit": {"HSE06": -0.39, "r²SCAN+rVV10": 0.01, "rev-vdW-DF2": 0.06}}, "formation_energy_when_neutral_eV": {"from N₂ gas and solid Te (P3_121)": {"HSE06": 0.89, "r²SCAN+rVV10": 0.41, "rev-vdW-DF2": 0.3}, "on the two limits": "They are lower bounds, since a guest's own compounds with the host's elements may form first, which can raise them by several eV.", "W-rich, with N from N₂ gas": {"HSE06": 0.7}, "Te-rich, with N from N₂ gas": {"HSE06": 0.89}}, "charge_with_the_Fermi_level_at_mid_gap": {"HSE06": "-1", "screened hybrid": "-1", "r²SCAN+rVV10": "0 or -1", "rev-vdW-DF2": "0 or -1"}, "charges_stable_within_the_gap": {"HSE06": [0, -1], "screened hybrid": [1, 0, -1]}, "charge_transition_levels": [{"transition": "(+1/0)", "from_the_vacuum_eV": {"HSE06": -5.14, "screened hybrid": -5.12, "r²SCAN+rVV10": -5.1, "rev-vdW-DF2": -5.1}, "above_the_valence_band_eV": {"HSE06": -0.15, "screened hybrid": 0.08, "r²SCAN+rVV10": -0.22, "rev-vdW-DF2": -0.2}, "below_the_conduction_band_eV": {"HSE06": 1.67, "screened hybrid": 1.82, "r²SCAN+rVV10": 1.39, "rev-vdW-DF2": 1.3}}, {"transition": "(0/-1)", "from_the_vacuum_eV": {"HSE06": -4.36, "screened hybrid": -4.35, "r²SCAN+rVV10": -4.35, "rev-vdW-DF2": -4.4, "r²SCAN+rVV10 with spin–orbit coupling": -4.3}, "above_the_valence_band_eV": {"HSE06": 0.63, "screened hybrid": 0.85, "r²SCAN+rVV10": 0.52, "rev-vdW-DF2": 0.5, "r²SCAN+rVV10 with spin–orbit coupling": 0.29}, "below_the_conduction_band_eV": {"HSE06": 0.89, "screened hybrid": 1.05, "r²SCAN+rVV10": 0.65, "rev-vdW-DF2": 0.6, "r²SCAN+rVV10 with spin–orbit coupling": 0.57}}], "agreement_of_the_methods": "HSE06, r²SCAN+rVV10 and rev-vdW-DF2 agree on the sign of the formation energy from the elements, and span 0.59 eV, or 66% of the largest. HSE06, screened hybrid, r²SCAN+rVV10 and rev-vdW-DF2 agree on its charge at mid-gap, though a level lies close to there. From the vacuum, the 4 functionals' (+1/0) levels span 0.04 eV, or 3% of HSE06's gap. From the vacuum, the 4 functionals' (0/-1) levels span 0.05 eV, or 3% of HSE06's gap.", "states": [{"charge": 1, "method": "HSE06", "net_spin_μB": 0, "structure": "One N lies 1.05 Å inwards from a site of Te, with 3 W at 1.98 Å. Of the host's atoms, these have drawn together: W–W from 3.52 to 3.13 Å (×2) and W–W from 3.52 to 3.14 Å.", "Bader_charges_e": ["N -1.33"], "one_electron_levels_in_the_gap_eV": {"HSE06": ["0.28: empty, 53% on W, 36% on Te, 11% on N"]}, "charge_correction_eV": 0.65, "nearest_atoms": ["N 0.00 0.00 0.65", "W 0.00 -1.81 -0.13", "W -1.57 0.90 -0.14", "W 1.57 0.90 -0.14", "Te 0.00 0.00 -2.23", "Te 3.42 0.00 1.69", "Te -3.42 0.00 1.69", "Te 1.71 2.96 1.69", "Te -1.71 2.96 1.69", "Te 1.71 -2.97 1.69", "Te -1.71 -2.97 1.69", "W 0.00 4.08 -0.06", "W 3.54 -2.04 -0.06", "W -3.54 -2.04 -0.06"]}, {"charge": 0, "method": "HSE06", "net_spin_μB": 1, "structure": "One N lies 1.00 Å inwards from a site of Te, with 3 W at 1.99 Å. Of the host's atoms, these have drawn together: W–W from 3.52 to 3.11 Å (×2) and W–W from 3.52 to 3.12 Å.", "largest_moments_μB": ["N 0.20", "W 0.11", "W 0.11", "W 0.10", "W 0.10", "W 0.10", "W 0.10"], "Bader_charges_e": ["N -1.33"], "one_electron_levels_in_the_gap_eV": {"HSE06": ["0.52: down, empty, 52% on W, 36% on Te, 13% on N"], "r²SCAN+rVV10 with spin–orbit coupling": ["0.05: empty"]}, "nearest_atoms": ["N 0.00 0.00 0.70", "W 0.00 -1.79 -0.14", "W 1.56 0.90 -0.15", "W -1.56 0.90 -0.15", "Te 0.00 0.00 -2.23", "Te 3.40 0.01 1.70", "Te -3.40 0.01 1.69", "Te -1.71 2.94 1.69", "Te 1.71 2.94 1.69", "Te 1.69 -2.96 1.69", "Te -1.69 -2.96 1.69", "W 0.00 4.07 -0.07", "W -3.53 -2.03 -0.06", "W 3.53 -2.04 -0.06"]}, {"charge": -1, "method": "HSE06", "net_spin_μB": 0, "structure": "One N lies 0.95 Å inwards from a site of Te, with 3 W at 1.99 Å. Of the host's atoms, these have drawn together: W–W from 3.52 to 3.08 Å (×3).", "Bader_charges_e": ["N -1.36"], "one_electron_levels_in_the_gap_eV": {"HSE06": ["0.21: filled, 54% on W, 34% on Te, 12% on N"], "r²SCAN+rVV10 with spin–orbit coupling": []}, "charge_correction_eV": 0.67, "nearest_atoms": ["N 0.00 0.00 0.75", "W 0.00 -1.78 -0.15", "W -1.54 0.89 -0.15", "W 1.54 0.89 -0.16", "Te 0.00 0.00 -2.25", "Te -1.71 2.92 1.69", "Te 3.39 0.02 1.69", "Te 1.71 2.92 1.69", "Te -3.39 0.02 1.69", "Te 1.68 -2.95 1.69", "Te -1.68 -2.95 1.69", "W 0.00 4.06 -0.07", "W -3.52 -2.03 -0.07", "W 3.52 -2.03 -0.07"]}], "lowest_neutral_shapes_of_the_search": [{"method": "r²SCAN+rVV10, roughly, in the small cell", "above_the_lowest_eV": 0.0, "net_spin_μB": 1, "structure": "One N lies 0.96 Å inwards from a site of Te, with 3 W at 1.99 (×2) and 2.01 Å. Of the host's atoms, these have drawn together: W–W from 3.54 to 3.11 Å and W–W from 3.54 to 3.13 Å (×2)."}, {"method": "r²SCAN+rVV10, roughly, in the small cell", "above_the_lowest_eV": 2.49, "net_spin_μB": 1, "structure": "One W lies 0.32 Å from the sheet's middle plane, with 1 N at 2.09 Å, 3 W at 2.59, 2.70 and 3.50 Å and 6 Te at 2.72 (×3), 2.89, 3.02 and 3.23 Å. One N lies 1.08 Å inwards and 0.20 Å sideways from a site of Te, with 3 W at 1.85, 2.09 and 2.13 Å. A site of W is empty, and around it Te–Te is 3.45 (×2), 3.53, 3.59, 3.63 and 4.04 Å, against 3.54 and 3.60 Å in the perfect sheet. Those two sites are 2.72 Å apart. Of the host's atoms, these have drawn together: W–W from 3.54 to 3.03 Å and W–W from 3.54 to 3.13 Å."}], "run_times": ["r²SCAN+rVV10 single point in our DFT code (36 atoms): 15 s on 4 vCPUs (AMD EPYC).", "r²SCAN+rVV10 rough relaxations of the search, up to eight in turn, in our DFT code, 14 runs (36 atoms): 164 to 7,545 s each on 4 vCPUs (AMD EPYC, Intel Xeon).", "relaxations with a learned potential, and not DFT (36 atoms): 8 s on one shared H100.", "relaxations with the learned potential PET-MAD, and not DFT (36 atoms): 78 s on 16 vCPUs (AMD EPYC).", "r²SCAN+rVV10 single point in our DFT code, 5 runs (108 atoms): 69 to 173 s each on 16 vCPUs (AMD EPYC, Intel Xeon).", "r²SCAN+rVV10 relaxation in our DFT code, 7 runs (108 atoms): 86 to 487 s each on 16 vCPUs (AMD EPYC, Intel Xeon).", "HSE06 single point in our DFT code (108 atoms): 20 s on one H200.", "HSE06 relaxation in our DFT code, 3 runs (108 atoms): 295 to 1,133 s each on 16 vCPUs (Intel Xeon).", "HSE06 relaxation in our DFT code (108 atoms): 31 s on one H200.", "HSE06 search for a lower electronic state in our DFT code, 3 runs (108 atoms): 63 to 89 s each on one H200.", "r²SCAN+rVV10 search for a lower electronic state in our DFT code, 3 runs (108 atoms): 482 to 552 s each on 16 vCPUs (AMD EPYC).", "screened hybrid single point in our DFT code (108 atoms): 39 s on one H200.", "screened hybrid single point with a search for a lower electronic state in our DFT code, 3 runs (108 atoms): 71 to 141 s each on one H200.", "rev-vdW-DF2 single point in our DFT code (108 atoms): 44 s on 16 vCPUs (AMD EPYC).", "rev-vdW-DF2 relaxation with a search for a lower electronic state in our DFT code, 3 runs (108 atoms): 126 to 372 s each on 16 vCPUs (AMD EPYC, Intel Xeon).", "r²SCAN+rVV10 spin–orbit single point in our DFT code (108 atoms): 17 s on one H200.", "r²SCAN+rVV10 spin–orbit single point with a search for a lower electronic state in our DFT code, 3 runs (108 atoms): 24 to 59 s each on one H200."]}